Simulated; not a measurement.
{"formula": "Zr3Cu2In3", "space_group": "P-62m", "property": "optical response and colour of a metal", "method": {"name": "r²SCAN", "program": "dft", "known_error": "In our tests on 21 metals, its reflectance near 633 nm missed the measured one by 4 percentage points in the median, but by 19 to 28 in copper, TiN and AuAl₂, and in an earlier test by 38 in VN."}, "notes": ["The spectrum is that of independent particles, without local fields or spin–orbit coupling. The free electrons' damping isn't calculated, but taken as 0.1 eV. The transitions between bands are smeared by 0.1 eV, and their lifetimes, which would smooth peaks and dips, are left out.", "A reflectance is a flat surface's at normal incidence, and the colour is that of its mirror reflection in daylight. They and ε are means over polarisations. The film is free-standing and has that mean ε, and the sunlight is AM1.5G. The sphere is far smaller than the wavelength, and a value for a range is a mean over photon energy.", "r²SCAN puts the filled d bands of Cu too high, so any transitions from them begin too low, in a true metal by some tenths of an eV.", "The lowest plasmon is taken as the first energy at which ε₁ rises through zero with an ε₂ under 2, or under 5 if that zero is sharp. The strongest peak of energy loss can lie far higher. Over 8 eV ε₁ often grazes zero, so the plasmon can be many eV wide, and another zero could have counted. Its energy hasn't been tested against measurement."], "structure": {"cell": {"a": 7.363, "c": 3.338}, "sites": [["Zr", "3f", 0.4125, 0, 0], ["Cu", "2d", "1/3", "2/3", 0.5], ["In", "3g", 0.7612, 0, 0.5]], "relaxed_in": "r²SCAN", "starting_structure": "a calculated one from the Alexandria database"}, "values": {"unscreened_plasma_energy_of_free_electrons_eV": 2.35, "least_unscreened_plasma_energy_over_polarisations_eV": 2.16, "polarisation_of_plasmon_and_onset": "along c", "lowest_plasmon_eV": 14.2, "interband_onset_eV": null, "reflectance_percent": {"450 nm": 48, "550 nm": 55, "633 nm": 53, "650 nm": 54}, "permittivity_at_633_nm": {"ε1": 2.6, "ε2": 21}, "interband_ε2": {"0.5 eV": 25, "0.75 eV": 22, "1 eV": 29, "1.25 eV": 43, "1.5 eV": 35, "2 eV": 21, "3 eV": 12, "5 eV": 11}, "colour_CIELAB": {"L*": 78, "a*": -2, "b*": 5, "C*": 6}, "sunlight_absorbed_by_an_opaque_piece_percent": 45, "daylight_through_a_10_nm_film_percent": 22, "width_of_hyperbolic_range_eV": 0.0, "absorption_of_a_small_sphere_in_water_um2_per_um3": {"400 to 700 nm": 15, "700 to 1350 nm": 3.6}, "mean_interband_ε2_from_800_to_2500_nm": 31}, "ground_state": {"method": "r²SCAN", "program": "dft", "energy_above_hull_meV_per_atom": 31, "magnetic_order": "none"}, "notes_on_the_results": {"notes": ["The free electrons' plasma energy is 2.35 eV (2.2 across c and 2.7 along c). The plasmon is given for light polarised along c, where the crystal conducts best. That polarisation's ε₁ first rises through zero at 0.41 eV, but with an ε₂ of 36 that is too damped to count as a plasmon. The lowest zero that is sharp, or has little loss, is the plasmon at 14.20 eV.", "Up to 8 eV, the mean ε₂ of the transitions between bands has local peaks of 44 at 1.3 eV and 16 at 4.0 eV. For light polarised along c, the ε₂ of the transitions between bands is already over 1 at 0.3 eV, the lowest energy that is looked at, so no onset is given. A clear window, in which it stays under 1 just above the plasmon, is looked for only where the plasmon lies under 5 eV.", "At 633 nm, by axis, ε is 4.4 + 23i across c and −0.85 + 17i along c.", "Between 0.5 and 5 eV, a small sphere of it in water absorbs with its most prominent peak at 3.44 eV, where its cross-section for each volume is 25 μm² per μm³ and ε is 1.3 + 11i for the polarisation that absorbs most. By 5 eV that cross-section has risen further, to 51. The sphere's plasmon needs ε₁ near −3.5 and a small ε₂.", "From 1.37 eV to 1.98 eV, ε₁ is negative for one polarisation and positive for another, and that is the widest of several such stretches. But to count as hyperbolic it has to be larger in size than ε₂ in both, and no such range is 0.05 eV wide. Within that stretch it comes nearest at 1.89 eV, where ε is 4.3 + 23i across c and −3.4 + 18i along c."]}, "run_times": {"this_property": ["r²SCAN single point with independent-particle optics (8 atoms, 468 k-points, 118 bands, k·p interpolation between the k-points): 77 s on 4 vCPUs (AMD EPYC)."]}}